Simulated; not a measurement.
{"formula": "BiTa7O19", "space_group": "P-6c2", "property": "point defect", "of": {"defect": "W on Ta's site", "site": ["Ta", "2c", "1/3", "2/3", 0]}, "method": {"name": "r²SCAN supercell at one k-point, searched from several starting structures in PBEsol, relaxed in VASP, given its energies by single points in our DFT code, corrected for its size, and set against HSE06's band edges", "program": "VASP 6.6.1 for the supercells' structures, with our DFT code for their energies, our DFT code for the band edges and the permittivity, and pydefect 0.10.1 for the correction", "known_error": "Twenty donors' levels were 0.15 eV from measured ones on average, but the seven deeper than 0.1 eV were 0.4 off and the worst 1.4; formation energies were 0.5 eV off for Schottky and Frenkel pairs, nearly all in halides, and a like calculation of neutral oxygen vacancies was 0.8 eV off. All those tests but the oxygen vacancies' had VASP's energies for the supercells, and not our DFT code's. The cells weren't relaxed again in our DFT code, which would usually change the energies only slightly. A capture's relaxation and emission peak are more sensitive to that."}, "notes": ["Where W has a partly filled d or f shell, its levels are less sure, since r²SCAN misplaces such a shell.", "Each charge's spin was chosen at a k-point that splits degenerate levels, and in PBEsol unless another came close there, so a higher one may be the true one. Only the nearest neighbours are listed, so longer bonds may be left out. In such a compound of Bi and Ta, HSE06's gap may be too wide as well as too narrow, and the levels' depths err with it. The edges' error also passes into the formation energies of charged states, and of those with a shallow or localised carrier.", "Spin–orbit coupling is left out, though it is strong in the 5d shell of W, so any level or spin that involves that shell is less sure.", "The remaining notes are on the crystal's structure and ground state.", "With spin–orbit coupling a gap in r²SCAN is usually too narrow, so it needn't be nearer the real one than the gap without."], "caution": "Some of these results are doubtful; see the notes after them.", "values": {"host_band_gap_eV": 4.42, "stable_charges": [1, 0, -1, -2], "transition_levels": [{"charges": "+1/0", "above_valence_band_eV": 3.47, "below_conduction_band_eV": 0.95}, {"charges": "0/-1", "above_valence_band_eV": 3.77, "below_conduction_band_eV": 0.64}, {"charges": "-1/-2", "above_valence_band_eV": 4.03, "below_conduction_band_eV": 0.39}], "formation_energy_with_fermi_level_at_valence_band_top_eV": {"+1": -2.66, "0": 0.81, "-1": 4.58, "-2": 8.61}, "formation_energy_with_fermi_level_in_mid_gap_eV": -0.45, "growth_for_these_energies": {"favours_the_defect": "most", "chemical_potentials_from_elements_at_0_K_eV": {"W": -1.66, "Ta": -4.49}, "in_equilibrium_with": ["elemental Bi", "solid W₁₇O₄₇ from the Materials Project", "solid Ta₁₂WO₃₃ (structure by analogy)"]}, "unpaired_electrons": {"+1": 0, "0": 1, "-1": 2, "-2": 3}, "capture_of_a_carrier": {"charge_before": 0, "captures": "hole", "zero_phonon_line_eV": 3.47, "relaxation_energy_eV": 0.74, "mean_phonon_energy_meV": 84, "huang_rhys_factor": 8.7, "classical_barrier_to_nonradiative_capture_eV": 2.53, "emission_peak_if_radiative_eV": 2.73, "emission_width_at_300_K_eV": 0.61}}, "structure": {"cell": {"a": 6.226, "c": 20.055}, "sites": [["Bi", "2a", 0, 0, 0], ["Ta", "2c", "1/3", "2/3", 0], ["Ta", "12l", 0.0266, 0.3341, 0.1564], ["O", "4g", 0, 0, 0.134], ["O", "4h", "1/3", "2/3", 0.1669], ["O", "6k", 0.0437, 0.2922, 0.25], ["O", "12l", 0.0991, 0.3832, 0.0571], ["O", "12l", 0.4209, 0.0875, 0.6537]], "relaxed_in": "r²SCAN", "starting_structure": "a measured one from the Crystallography Open Database"}, "ground_state": {"method": "r²SCAN", "program": "our DFT code", "energy_above_hull_meV_per_atom": 0, "magnetic_order": "none"}, "notes_on_the_results": {"notes": ["Charges from +1 to −3 were calculated, in a supercell of 162 atoms whose images lie 10.8 Å apart. There, at one mean-value k-point, away from Γ, VASP relaxed 22 defect structures with PBEsol, and then, with r²SCAN, the best at each charge that the defect held. A relaxation stops, often at its first step in the second functional, once it is predicted to gain under 4 meV more in the first or 8 meV in the second, and that gain is counted. One that runs out of steps may have up to 50 meV left. The size correction (after Kumagai and Oba) uses a static permittivity of 40 to 75 by axis. Of two sites it is on the one that is lowest at a charge of +1, by 0.15 eV in PBEsol. Its other charges were started only there, and on another site its levels may differ.", "Aligned by the mean electrostatic potential, HSE06's valence-band top lies 0.55 eV below r²SCAN's, and its conduction-band bottom 0.30 eV above r²SCAN's, whose gap is 3.57 eV with the supercell's settings. These values leave out spin–orbit coupling, which narrows the ground state's gap by 0.31 eV. Unless it is said below, a deep level stays put while those edges move, so its depth changes by that edge's shift.", "The formation energies and levels are from single points in our DFT code with r²SCAN, at the same k-point, on the structures that VASP relaxed: the perfect cell's and the defect's at charges of +1, 0, −1, −2 and −3. The elements' energies are our DFT code's too, as the chemical potentials are. The structures, the spins, the orbitals that decide which states count and the relaxation that follows a capture are VASP's. So are r²SCAN's own gap and band edges above, and the energy by which the perfect crystal traps a carrier, which therefore compares only roughly with the energies here.", "At a charge of +1, it has 6 O at 1.93 Å, where Ta had 6 O at 1.99 Å. At a charge of 0, with one unpaired electron and 80% of the atoms' spin on one W, it has 6 O at 1.98 Å, where Ta had 6 O at 1.99 Å. At a charge of −1, with two unpaired electrons and 76% of the atoms' spin on one W, it has 6 O at 1.97 to 2.05 Å, where Ta had 6 O at 1.99 Å. At a charge of −2, with three unpaired electrons and 71% of the atoms' spin on one W, it has 6 O at 2.06 Å, where Ta had 6 O at 1.99 Å.", "At a charge of 0 the defect can capture a hole from the valence-band top, which frees 3.47 eV. The atoms then move, by 1.8 amu^½ Å in mass-weighted distance, and give 0.74 eV to phonons, so the emission peaks at 2.73 eV. Of that relaxation, 0.19 eV is the correction for the cell's size, mostly for the ions' polarisation beyond it. The motion and its forces are only those within the cell. By the forces that set off that motion, the phonons' mean energy is 84 meV, and so the Huang–Rhys factor is 8.7. That makes the band 0.59 eV wide at half its height in the cold, and 0.61 eV at 300 K. The two states' parabolas cross 2.5 eV up, which is the classical barrier to capture without light. Any error in HSE06's gap passes into these energies. Stiff modes rule the phonons' mean energy, so the Huang–Rhys factor is a lower bound. This isn't the light of a transition within W's own d or f shells, which wasn't calculated. The hole is taken from its band's edge, though by this method it first traps itself in this crystal, by 0.62 eV, which would lower the zero-phonon line by as much. In our tests in GaN, this method's emission peaks were 0.15 to 0.9 eV too low.", "With the Fermi level at the valence-band top, the formation energy is 14.59 eV at a charge of −3. By these runs that charge is never stable, and in a larger cell the defect may not keep it.", "O₂ is taken as no richer than at 1000 K and 1 bar, and all else is at 0 K. With the Fermi level less than 2.66 eV above the valence-band top, or less than 0.11 eV below the conduction-band bottom, its energy is below zero, so it would form until it had pushed the Fermi level back.", "The remaining notes are on the crystal's structure and ground state.", "The ground state's band edges weren't searched for again with spin–orbit coupling, so its gap with that may be too wide.", "Without spin–orbit coupling, a wide gap in r²SCAN of an oxide of Bi is typically within about 10% of the measured edge of absorption."]}, "run_times": {"this_property": ["Our DFT code, r²SCAN single point, 7 runs: from 49 s (54 atoms, 32 k-points) to 11 min (162 atoms, 1 k-point, spin-polarised, charged cell) on 4 vCPUs, summing to 28 min.", "Our DFT code, HSE06 single point with band energies (54 atoms, 9 k-points, bands at 1 k-point): 3.2 min on 16 vCPUs (AMD EPYC).", "Our DFT code, r²SCAN single point with band energies (54 atoms, 50 k-points, bands at 4 k-points): 45 s on 4 vCPUs (Intel Xeon 6975P-C).", "Our DFT code, r²SCAN DFPT Γ-point phonons, permittivity and Born charges with their ground state (54 atoms, 32 k-points, further k-points of its own for the field's response): 8.1 min on 16 vCPUs (AMD EPYC).", "pydefect, finite-size charge corrections, 27 runs: 2 to 5 s each on 4 vCPUs (Intel Xeon), summing to 74 s.", "Its runs, timed or not, include those on the perfect crystal, and any on an element, but not those behind its hull of competing phases."]}}